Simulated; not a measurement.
{"material": "amorphous Al₈₃Zr₁₇ oxide", "family": "amorphous high-κ oxides", "design": {"base": "Al", "second": "Zr", "second_percent": 17, "third": null, "third_percent": 0, "fourth": null, "fourth_percent": 0, "nitrogen": 0}, "nominal_atomic_percent": {"Al": 32.11, "O": 61.32, "Zr": 6.58}, "method": "One cell of this glass, which learned potentials quenched from the melt and DFT then relaxed. One cell's values scatter about the glass's. Springs kept the hot anions from pairing. So fast a quench leaves more disorder than a real glass has, and the composition may really crystallise or unmix. VASP then calculated the cells in r²SCAN+rVV10 at one k-point, without spin. A cell counts as relaxed if no force is over 0.15 eV/Å. A learned potential proposes how the ions follow a strain or a field, and directions in which it slides are pinned. That can leave one cell's modulus a fifth too high. The moduli are Voigt's averages, an upper bound. Neighbours are counted within 1.32 times the cation's usual distance to its three nearest anions, and their means are over the cations. The mean bond length averages each kind of bond's median. The formation energy is from the elements' crystals and molecules, whose runs had their own cutoff and k-meshes, with no correction. The electrons' responses are plain r²SCAN's. The spectrum is of independent electrons on a finer mesh, with the empty bands raised by HSE06's shift. Tauc's line is fitted where α is 30,000 to 200,000 per cm, and no gap is given where it ends well below the cells' lowest transitions. The index is at 633 nm, from ε∞ in a finite field, with that spectrum's dispersion.", "check_against_measurements": {"summary": "Against measurements on dense films and bulk glasses of oxides and oxynitrides, this method's mean error, and its root-mean-square error in a change, were: density 1% low and 5% (45 cases); Young's modulus 18% low and 21% (29 cases); index 1% high and 3% (34 cases); dielectric constant κ 3% low and 37% (76 cases); Tauc gap 13% low and 23% (31 cases, and 1 with no value). Over amorphous materials of all sorts, they were 1% high and 2% for 50 bond lengths, and 1% high and 13% for 53 coordination numbers. No formation energy or thermal conductivity was compared.", "properties": {"density": {"bar": "met", "least_change_taken_as_resolved": "12%"}, "Young's modulus": {"bar": "missed, with an error in a change of 21% (23% among films), against a bar of 11% and 64% for predicting no change", "least_change_taken_as_resolved": "26%"}, "refractive index": {"bar": "missed, with an error in a change of 4.1% among films, against a bar of 3.5% and 19% for predicting no change", "least_change_taken_as_resolved": "7%"}, "dielectric constant κ": {"bar": "missed, with an error in a change of 37% (45% among films), against a bar of 15% and 90% for predicting no change", "least_change_taken_as_resolved": "57%"}, "Tauc gap": {"bar": "missed, with an error in a change of 23%, against a bar of 9% and 39% for predicting no change", "least_change_taken_as_resolved": "26%"}, "mean bond length": {"bar": "missed, with an error in a change of 2.7% among films, against a bar of 2% and 22% for predicting no change", "least_change_taken_as_resolved": "4%"}, "mean coordination number": {"bar": "missed, with an error in a change of 13% (15% among films), against a bar of 10% and 69% for predicting no change", "least_change_taken_as_resolved": "17%"}}}, "atoms_in_the_cell": {"Al": 32, "O": 62, "Zr": 7}, "density_g_per_cm3": 3.835, "mean_coordination": 5.103, "mean_bond_length_angstrom": 1.908, "formation_energy_ev_per_atom": -3.303, "static_dielectric_constant": 16.892, "refractive_index": 1.815, "tauc_gap_ev": 5.563, "electronic_dielectric_constant": 3.228, "hse06_gap_between_levels_at_gamma_ev": 5.122, "failures": ["It gave no elastic constants. They came out unstable, which this method's noise can cause."], "structure_from_the_learned_potential": {"cubic_cell_side_angstrom": 10.268, "positions_angstrom": {"Al": [[5.576, 6.823, 8.024], [1.948, 9.655, 5.282], [0.723, 5.981, 5.634], [0.343, 3.441, 6.67], [3.49, 0.701, 2.69], [0.349, 3.417, 3.541], [9.658, 1.632, 10.167], [6.109, 1.403, 3.234], [7.936, 4.196, 3.684], [8.117, 5.352, 6.657], [4.958, 3.81, 3.292], [5.224, 1.466, 0.261], [6.88, 6.988, 4.264], [5.794, 4.097, 8.44], [9.926, 7.36, 8.441], [5.786, 2.179, 6.236], [7.155, 3.447, 0.836], [8.282, 10.066, 1.927], [1.314, 5.39, 9.274], [8.434, 2.603, 8.111], [3.893, 6.63, 5.277], [2.751, 5.614, 3.118], [0.698, 0.295, 2.492], [9.143, 8.259, 5.722], [4.456, 9.081, 10.046], [9.405, 7.476, 2.966], [2.852, 8.481, 7.777], [3.849, 6.188, 0.018], [3.086, 4.601, 7.401], [1.432, 7.651, 1.248], [2.266, 0.436, 0.183], [9.577, 5.133, 0.83]], "O": [[8.599, 9.511, 6.956], [7.614, 0.487, 3.403], [0.298, 4.294, 5.13], [9.141, 4.131, 7.421], [5.268, 7.526, 4.616], [1.383, 9.404, 1.07], [4.28, 5.206, 4.044], [4.568, 0.862, 6.576], [7.592, 5.47, 4.908], [9.334, 4.226, 2.556], [8.318, 2.856, 4.709], [2.245, 6.191, 4.87], [5.344, 5.618, 9.468], [6.592, 1.62, 1.469], [2.951, 4.637, 9.23], [6.593, 5.424, 7.42], [3.733, 5.043, 1.48], [4.901, 0.183, 3.692], [0.179, 1.651, 3.764], [2.024, 3.086, 7.068], [0.834, 4.179, 0.342], [0.925, 1.199, 9.357], [6.83, 2.822, 7.529], [4.21, 2.436, 2.36], [5.677, 0.05, 9.444], [1.108, 8.189, 7.716], [3.492, 1.955, 9.866], [1.944, 1.491, 1.663], [6.883, 0.776, 5.818], [1.919, 0.394, 6.769], [4.136, 7.746, 8.774], [5.842, 3.106, 9.948], [5.616, 2.687, 4.519], [9.203, 6.803, 6.872], [9.749, 1.836, 6.844], [2.185, 10.185, 3.643], [2.43, 7.195, 2.54], [7.123, 7.417, 9.077], [4.014, 0.038, 1.073], [9.965, 7.058, 4.58], [2.113, 6.808, 10.107], [7.585, 8.435, 4.933], [0.156, 9.549, 5.483], [6.576, 4.025, 2.542], [10.155, 6.733, 1.586], [9.92, 5.963, 9.423], [9.46, 8.853, 9.188], [7.473, 9.008, 0.788], [6.005, 8.487, 7.222], [1.341, 5.427, 7.345], [9.631, 9.213, 2.845], [7.77, 5.189, 0.632], [8.667, 3.079, 9.984], [4.098, 6.033, 6.92], [4.869, 7.604, 0.821], [4.477, 3.379, 7.36], [8.603, 0.929, 8.879], [1.852, 4.053, 2.876], [9.538, 0.92, 1.415], [3.273, 8.568, 5.979], [3.009, 9.854, 8.991], [7.667, 7.006, 2.699]], "Zr": [[6.807, 7.0, 0.737], [5.599, 9.456, 5.532], [2.639, 3.424, 0.951], [8.823, 0.984, 4.988], [0.095, 10.192, 7.77], [3.193, 1.577, 7.805], [7.421, 9.38, 8.735]]}}, "structure_relaxed_by_dft": {"cubic_cell_side_angstrom": 10.259, "positions_angstrom": {"Al": [[5.572, 6.822, 8.017], [1.948, 9.647, 5.274], [0.728, 5.974, 5.623], [0.337, 3.435, 6.658], [3.491, 0.704, 2.691], [0.348, 3.406, 3.534], [9.655, 1.64, 10.165], [6.129, 1.401, 3.247], [7.926, 4.194, 3.681], [8.108, 5.35, 6.652], [4.952, 3.805, 3.294], [5.223, 1.466, 0.263], [6.874, 6.986, 4.258], [5.787, 4.1, 8.437], [9.923, 7.342, 8.431], [5.774, 2.179, 6.236], [7.145, 3.446, 0.839], [8.286, 10.042, 1.93], [1.306, 5.372, 9.267], [8.422, 2.6, 8.105], [3.893, 6.624, 5.271], [2.756, 5.617, 3.107], [0.698, 0.291, 2.489], [9.136, 8.254, 5.716], [4.45, 9.074, 10.042], [9.402, 7.46, 2.963], [2.853, 8.482, 7.766], [3.842, 6.191, 0.016], [3.075, 4.601, 7.393], [1.431, 7.646, 1.246], [2.265, 0.44, 0.183], [9.565, 5.12, 0.826]], "O": [[8.595, 9.516, 6.941], [7.616, 0.462, 3.405], [0.297, 4.289, 5.119], [9.127, 4.123, 7.408], [5.263, 7.522, 4.618], [1.378, 9.396, 1.058], [4.286, 5.211, 4.036], [4.569, 0.856, 6.583], [7.587, 5.468, 4.905], [9.322, 4.213, 2.547], [8.309, 2.843, 4.69], [2.248, 6.182, 4.861], [5.332, 5.613, 9.459], [6.58, 1.631, 1.479], [2.947, 4.631, 9.221], [6.587, 5.423, 7.419], [3.733, 5.051, 1.479], [4.904, 0.191, 3.694], [0.187, 1.641, 3.764], [2.014, 3.084, 7.061], [0.824, 4.155, 0.337], [0.926, 1.201, 9.349], [6.818, 2.819, 7.526], [4.188, 2.444, 2.366], [5.672, 0.056, 9.435], [1.11, 8.178, 7.703], [3.49, 1.953, 9.857], [1.936, 1.493, 1.659], [6.876, 0.78, 5.815], [1.929, 0.379, 6.765], [4.129, 7.744, 8.768], [5.831, 3.106, 9.94], [5.607, 2.684, 4.522], [9.185, 6.801, 6.869], [9.741, 1.831, 6.842], [2.187, 10.18, 3.637], [2.441, 7.201, 2.532], [7.115, 7.411, 9.067], [4.01, 0.048, 1.072], [9.96, 7.048, 4.577], [2.104, 6.793, 10.101], [7.581, 8.431, 4.927], [0.159, 9.54, 5.471], [6.567, 4.022, 2.542], [10.159, 6.712, 1.591], [9.904, 5.953, 9.42], [9.449, 8.838, 9.171], [7.476, 9.0, 0.782], [5.999, 8.48, 7.218], [1.334, 5.425, 7.338], [9.638, 9.193, 2.836], [7.759, 5.189, 0.631], [8.648, 3.078, 9.975], [4.093, 6.027, 6.915], [4.858, 7.607, 0.82], [4.468, 3.375, 7.351], [8.604, 0.931, 8.877], [1.847, 4.06, 2.87], [9.528, 0.919, 1.418], [3.274, 8.562, 5.972], [3.003, 9.85, 8.984], [7.666, 7.0, 2.695]], "Zr": [[6.796, 6.996, 0.732], [5.589, 9.451, 5.522], [2.647, 3.427, 0.953], [8.822, 0.971, 4.997], [0.097, 10.176, 7.769], [3.186, 1.58, 7.802], [7.411, 9.376, 8.721]]}}, "run_times": ["melt and quench on the learned potential PET-MAD-S 1.6 (with VASP's single points, to correct its pressure), 6 runs (98 to 101 atoms): 3,572 to 6,512 s each on 4 vCPUs (AMD EPYC, Intel Xeon).", "r²SCAN+rVV10 relaxation in VASP, 6 runs (98 to 101 atoms): 153 to 414 s each on 16 vCPUs (AMD EPYC, Intel Xeon).", "r²SCAN response to a field in VASP, 4 runs (98 to 101 atoms): 501 to 1,371 s each on 16 vCPUs (AMD EPYC, Intel Xeon).", "r²SCAN+rVV10 force constants in VASP, 4 runs (98 to 101 atoms): 334 to 509 s each on 16 vCPUs (AMD EPYC, Intel Xeon).", "r²SCAN+rVV10 elastic constants in VASP, 5 runs (98 to 101 atoms): 514 to 1,135 s each on 16 vCPUs (AMD EPYC, Intel Xeon).", "HSE06 levels in VASP, 4 runs (98 to 101 atoms): 97 to 163 s each on 16 vCPUs (AMD EPYC, Intel Xeon).", "r²SCAN optical spectrum in VASP, 4 runs (98 to 101 atoms): 306 to 366 s each on 16 vCPUs (AMD EPYC, Intel Xeon).", "r²SCAN+rVV10 elastic constants in VASP, with no result: 842 s on 16 vCPUs (AMD EPYC)."]}